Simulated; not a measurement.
{"formula": "NbNi5Cu2", "space_group": "I4/mmm", "property": "electric field gradients and quadrupole couplings", "method": {"name": "r²SCAN", "program": "our DFT code", "known_error": "In our tests on 74 crystals, 83 quadrupole couplings of various elements lay typically 10% from the measured ones, and within 25% four times in five, though small ones can be far off."}, "notes": ["The gradients are for atoms at rest. Vzz is the tensor's principal value of largest size. A coupling is the size of eQVzz/h, for the isotope's tabulated quadrupole moment Q (Stone, IAEA, INDC(NDS)-0833, 2021). A site's number counts its element's sites in the structure's order."], "caution": "Some of these results are doubtful; see the notes after them.", "values": {"sites": {"Nb": {"Vzz_1e21_V_per_m2": -0.63, "asymmetry": 0.0, "isotope": "93Nb", "quadrupole_coupling_size_MHz": 4.85, "highest_NQR_line_MHz": 0.808}, "Ni1": {"Vzz_1e21_V_per_m2": -4.99, "asymmetry": 0.0, "isotope": "61Ni", "quadrupole_coupling_size_MHz": 19.6, "highest_NQR_line_MHz": 9.78}, "Ni2": {"Vzz_1e21_V_per_m2": -2.89, "asymmetry": 0.31, "isotope": "61Ni", "quadrupole_coupling_size_MHz": 11.3, "highest_NQR_line_MHz": 5.74}, "Cu": {"Vzz_1e21_V_per_m2": -0.19, "asymmetry": 0.0, "Vzz_axis": "along c", "isotope": "63Cu", "quadrupole_coupling_size_MHz": 1.01, "highest_NQR_line_MHz": 0.504}}}, "structure": {"cell": {"a": 3.635, "c": 13.904}, "sites": [["Nb", "2a", 0, 0, 0], ["Ni", "2b", 0, 0, 0.5], ["Ni", "8g", 0, 0.5, 0.1273], ["Cu", "4e", 0, 0, 0.252]], "relaxed_in": "r²SCAN", "starting_structure": "a calculated one from the Alexandria database"}, "ground_state": {"method": "r²SCAN", "program": "our DFT code", "energy_above_hull_meV_per_atom": 28, "magnetic_order": "none"}, "notes_on_the_results": {"notes": ["By Löwdin's projections, Cu's d orbitals hold 9.76 electrons, and dxy + dx²−y² − (dxz + dyz)/2 − dz² is +0.01, with z along the axis of Vzz. These counts move charge from anions to cations, so they compare only between sites with like neighbours, and to about 0.03 electron. A positive imbalance makes Vzz more positive, but uneven p orbitals, which aren't counted, often outweigh it.", "The gradient at Ni1 and Ni2 is less sure than the known error says. In our repeats of gradients over 0.3 × 10²¹ V/m² that passed our other checks, our DFT code's and VASP's sizes differed by over a quarter at 17 of 48 sites of Ni and 12 of 44 of Ir, against 4% of all others.", "At Nb, Ni1 and Ni2, a coarser mesh of k-points may change the gradient by up to a quarter, or by 0.04 × 10²¹ V/m² where it is small."]}, "run_times": {"this_property": ["Our DFT code, r²SCAN single point with electric field gradients (8 atoms, 4,096 k-points): 25 s on 16 vCPUs (AMD EPYC).", "Our DFT code, r²SCAN single point with electric field gradients (8 atoms, 1,944 k-points): 34 s on 4 vCPUs (AMD EPYC).", "Our DFT code, r²SCAN single point (8 atoms, 1,125 k-points): 31 s on 4 vCPUs (AMD EPYC).", "Together these used 11 vCPU-minutes."]}}